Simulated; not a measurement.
{"series": "A molecule parts over two of the surface's atoms (the etchant: HX; the proton's relay: none; the surface: bare monoclinic ZrO₂(001); the earlier steps: 3 × HX on one Zr; the atoms to which its halves are drawn: Zr and O)", "what_changes": "the halogen X", "about": "These values are gathered from the members' own records, and the series may have further members that aren't given here. A pair of members is compared in the methods that have both. The methods disagree on it if two put it in opposite orders, each by more than any stated margin, and it's otherwise too close to tell if one is within that margin. Signs are counted likewise. A percentage is null where the mean size is within the margin. Agreement between methods doesn't show that they're right.", "quantities": [{"quantity": "the adsorption energy, in eV", "methods_and_checks": ["Plane-wave PAW DFT on slabs in VASP 6.6.1, with no zero-point terms. A learned potential proposed the structures, r²SCAN+rVV10 converged them, and any other method is a single point on those. This sort of step hasn't been checked against measurements. Where 17 saddles from the same search were set against experiments, mostly for small molecules on silicon and metals, r²SCAN+rVV10's energy from the gas was off by 0.38 eV on average (70% of their mean size), and too low in 16. These checks, and any counts of repeated searches, are from calculations in our DFT code, another code. The quickest 26 of 28 steps that were searched afresh in both codes had the same sort of outcome, though in one a search found only a part of the path. Their r²SCAN+rVV10 barriers and other energies differed by a mean 0.018 eV (under 2%), and by at most 0.05 eV but for two reaction energies (0.13 and 0.28 eV), whose searches probably found different products. The other 2 weren't compared. RPBE has no dispersion term, so can put a state that dispersion binds, as it does a large adsorbed molecule, far too high. The methods' agreement is therefore also counted without it."], "members": [{"member": "F", "note": "Its own record lists a doubt.", "r²SCAN+rVV10": -0.67, "HSE06-D3(BJ)": -0.63, "rev-vdW-DF2": -0.61, "RPBE": -0.38}, {"member": "Cl", "note": "Its own record lists a doubt. Its path starts with one bond already parted, for which no saddle was located.", "r²SCAN+rVV10": -0.42, "HSE06-D3(BJ)": -0.4, "rev-vdW-DF2": -0.35, "RPBE": 0.09}], "agreement": {"margin": 0.03, "all methods but RPBE": {"on_each_member's_sign": {"agree": 2, "disagree": 0}, "on_each_pair's_order": {"agree": 1, "disagree": 0}}, "all methods": {"on_each_member's_sign": {"agree": 1, "disagree": 1}, "on_each_pair's_order": {"agree": 1, "disagree": 0}}, "HSE06-D3(BJ) against r²SCAN+rVV10": {"on_each_member's_sign": {"agree": 2, "disagree": 0}, "on_each_pair's_order": {"agree": 1, "disagree": 0}, "mean_difference": 0.03, "mean_absolute_difference_as_percent_of_the_mean_size": 5.5, "mean_absolute_difference_in_changes_between_members_as_percent_of_their_mean_size": 8.0}, "rev-vdW-DF2 against r²SCAN+rVV10": {"on_each_member's_sign": {"agree": 2, "disagree": 0}, "on_each_pair's_order": {"agree": 1, "disagree": 0}, "mean_difference": 0.065, "mean_absolute_difference_as_percent_of_the_mean_size": 11.9, "mean_absolute_difference_in_changes_between_members_as_percent_of_their_mean_size": 4.0}, "RPBE against r²SCAN+rVV10": {"on_each_member's_sign": {"agree": 1, "disagree": 1}, "on_each_pair's_order": {"agree": 1, "disagree": 0}, "mean_difference": 0.4, "mean_absolute_difference_as_percent_of_the_mean_size": 73.4, "mean_absolute_difference_in_changes_between_members_as_percent_of_their_mean_size": 88.0}}}]}